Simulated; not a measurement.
{"formula": "TlAuSe", "space_group": "Pmma", "property": "orbital make-up of the electronic states", "method": {"name": "r²SCAN+rVV10, with Löwdin's projections of the states", "program": "our DFT code", "known_error": "In our tests on 61 crystals, our DFT code and VASP agreed within 0.05 eV on a centre and 1 point on a share nine times in ten, but another choice of orbitals often changes a share by 10 to 60% of itself, and typically moves a centre by 0.1 eV, or by 0.3 for an early metal's d and 0.7 for a metal's p."}, "notes": ["Our DFT code projects the states on free atoms' orbitals, made orthogonal by Löwdin's method, and our own script averages over energy, so counts and shares are approximate.", "A shell's centre is the mean energy of the middle 80% of its filled states, over all its element's atoms, and its marks are the means around their 10% and 90% points. Its count includes its share of the bonds, so a formally empty shell has one too.", "Energies are from the valence-band top, and states are counted down to −12 eV, or −17 for Tl 6s, Tl 6p and Se 4p. A shell may have gaps between its marks, so its centre is a mean and needn't be a level. Weight in a distant band can pull a mark far out, and the centre too.", "The shares of the highest filled and the lowest empty state are means over any states that are degenerate with them. Those within 0.3 eV can differ, since a flatter band nearby can outweigh that state.", "The rest of the states lies in shells that aren't named, such as most elements' outer s, or in no orbital, as between the atoms. Most metals' empty p shells aren't projected on, so their neighbours' counts and shares take in part of that weight.", "These states are calculated without spin–orbit coupling, which would split Au 5d, Se 4p and Tl 6p, and could mix or swap the make-up of the band edges.", "The remaining notes are on the crystal's structure and ground state.", "The ground state's two gaps alone don't show whether spin–orbit coupling has inverted the bands.", "Without spin–orbit coupling, a narrow gap in r²SCAN+rVV10 of a compound of Sb, Te, Hg or Tl can be too wide as well as too narrow.", "With spin–orbit coupling a gap in r²SCAN+rVV10 is usually too narrow, unless the bands are inverted, so it needn't be nearer the real one than the gap without."], "caution": "The crystal's structure or ground state is in some doubt; see the notes after the results.", "structure": {"cell": {"a": 6.307, "b": 4.497, "c": 5.757}, "sites": [["Tl", "2e", 0.25, 0, 0.2819], ["Au", "2b", 0, 0.5, 0], ["Se", "2f", 0.25, 0.5, 0.6755]], "relaxed_in": "r²SCAN+rVV10", "starting_structure": "a calculated one from the Open Quantum Materials Database"}, "values": {"filled_shells": {"Tl 6s": {"electrons_per_atom": 1.9, "centre_eV": -4.84, "lower_mark_eV": -6.7, "upper_mark_eV": -0.9}, "Tl 6p": {"electrons_per_atom": 1.1, "centre_eV": null, "lower_mark_eV": null, "upper_mark_eV": -0.9}, "Au 5d": {"electrons_per_atom": 9.5, "centre_eV": -3.87, "lower_mark_eV": -5.3, "upper_mark_eV": -2.2}, "Se 4p": {"electrons_per_atom": 4.5, "centre_eV": -2.59, "lower_mark_eV": -5.9, "upper_mark_eV": -0.6}}, "shares_within_0.3_eV_of_the_valence_band_top_percent": {"Se 4p": 61, "Au 5d": 17, "Tl 6s": 12, "Tl 6p": 5, "the rest": 5}, "shares_within_0.3_eV_of_the_conduction_band_bottom_percent": {"Tl 6p": 73, "Se 4p": 7, "Au 5d": 3, "Tl 6s": 2, "the rest": 15}, "shares_of_the_highest_filled_state_percent": {"Se 4p": 61, "Au 5d": 18, "Tl 6s": 13, "Tl 6p": 2, "the rest": 5}, "shares_of_the_lowest_empty_state_percent": {"Tl 6p": 78, "Au 5d": 2, "Se 4p": 1, "the rest": 19}}, "ground_state": {"method": "r²SCAN+rVV10", "program": "our DFT code", "energy_above_hull_meV_per_atom": 14, "magnetic_order": "none"}, "notes_on_the_results": {"notes": ["Part of Tl 6p lies far down, among the s bands, which pull its lower mark down to −10.2 eV, and can pull its centre too, which comes out at −3.47 eV, so neither is given as a value.", "The remaining notes are on the crystal's structure and ground state.", "Learned potentials relaxed some other structures of this formula and put them higher, and DFT didn't calculate them, so one may still be lower."]}, "run_times": {"this_property": ["Our DFT code, r²SCAN+rVV10 single point with density of states (6 atoms, 175 k-points, 1,170-point k-mesh for the density of states): 17 s on 16 vCPUs (Intel Xeon)."]}}